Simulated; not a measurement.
{"formula": "Ba3Cu2Ge4", "space_group": "C2/m", "property": "optical response and colour of a metal", "method": {"name": "r²SCAN", "program": "dft", "known_error": "In our tests on 21 metals, its reflectance near 633 nm missed the measured one by 4 percentage points in the median, but by 19 to 28 in copper, TiN and AuAl₂, and in an earlier test by 38 in VN."}, "notes": ["The spectrum is that of independent particles, without local fields or spin–orbit coupling. The free electrons' damping isn't calculated, but taken as 0.1 eV. The transitions between bands are smeared by 0.1 eV, and their lifetimes, which would smooth peaks and dips, are left out.", "A reflectance is a flat surface's at normal incidence, and the colour is that of its mirror reflection in daylight. They and ε are means over polarisations. The film is free-standing and has that mean ε, and the sunlight is AM1.5G. The sphere is far smaller than the wavelength, and a value for a range is a mean over photon energy. The dip is the lowest clear local minimum from 390 to 750 nm, and its place is only rough.", "r²SCAN puts the filled d bands of Cu too high, so any transitions from them begin too low, in a true metal by some tenths of an eV.", "The lowest plasmon is taken as the first energy at which ε₁ rises through zero with an ε₂ under 2, or under 5 if that zero is sharp. The strongest peak of energy loss can lie far higher. Over 8 eV ε₁ often grazes zero, so the plasmon can be many eV wide, and another zero could have counted. Its energy hasn't been tested against measurement."], "structure": {"cell": {"a": 12.491, "b": 4.272, "c": 8.974, "beta": 93}, "sites": [["Ba", "2a", 0, 0, 0], ["Ba", "4i", 0.3352, 0, 0.3358], ["Cu", "4i", 0.3914, 0, 0.7183], ["Ge", "4i", 0.0555, 0, 0.3861], ["Ge", "4i", 0.2818, 0, 0.9343]], "relaxed_in": "r²SCAN", "starting_structure": "a calculated one from the Alexandria database"}, "values": {"unscreened_plasma_energy_of_free_electrons_eV": 2.69, "least_unscreened_plasma_energy_over_polarisations_eV": 1.51, "polarisation_of_plasmon_and_onset": "in the direction in which the crystal conducts best", "lowest_plasmon_eV": 11.17, "interband_onset_eV": null, "reflectance_percent": {"450 nm": 36, "550 nm": 37, "633 nm": 41, "650 nm": 42}, "permittivity_at_633_nm": {"ε1": 3.0, "ε2": 9.8}, "dip_in_reflectance": {"wavelength_nm": 500, "reflectance_percent": 35}, "interband_ε2": {"0.5 eV": 25, "0.75 eV": 23, "1 eV": 14, "1.25 eV": 15, "1.5 eV": 14, "2 eV": 9.4, "3 eV": 11, "5 eV": 7.2}, "colour_CIELAB": {"L*": 67, "a*": 3, "b*": 1, "C*": 4}, "sunlight_absorbed_by_an_opaque_piece_percent": 57, "daylight_through_a_10_nm_film_percent": 42, "width_of_hyperbolic_range_eV": 0.0, "absorption_of_a_small_sphere_in_water_um2_per_um3": {"400 to 700 nm": 16, "700 to 1350 nm": 6.8}, "mean_interband_ε2_from_800_to_2500_nm": 18}, "ground_state": {"method": "r²SCAN", "program": "dft", "energy_above_hull_meV_per_atom": 29, "magnetic_order": "none"}, "notes_on_the_results": {"notes": ["The free electrons' plasma energy is 2.69 eV (3.2 along b, 3.0 at 36° from c and 1.5 at 39° from a). The plasmon is given for light polarised in the direction in which the crystal conducts best. That polarisation's ε₁ first rises through zero at 0.68 eV, but with an ε₂ of 24 that is too damped to count as a plasmon. The lowest zero that is sharp, or has little loss, is the plasmon at 11.17 eV.", "Up to 8 eV, the mean ε₂ of the transitions between bands has a local peak of 11 at 3.1 eV. For light polarised in the direction in which the crystal conducts best, the ε₂ of the transitions between bands is already over 1 at 0.3 eV, the lowest energy that is looked at, so no onset is given. A clear window, in which it stays under 1 just above the plasmon, is looked for only where the plasmon lies under 5 eV.", "At 633 nm, by axis, ε is −2.0 + 11i at 30° from c, 1.3 + 12i along b and 9.8 + 6.3i at 33° from a. Depending on the polarisation, the reflectance runs from 32 to 48%, a contrast of 16 points.", "The absorption of a small sphere of it in water has no strong, clear peak between 0.5 and 5 eV, but rises to 65 μm² per μm³ by 5 eV. The sphere's plasmon needs ε₁ near −3.5 and a small ε₂.", "From 3.04 eV to 5.49 eV, ε₁ is negative for one polarisation and positive for another, and that is the widest of several such stretches. But to count as hyperbolic it has to be larger in size than ε₂ in both, and no such range is 0.05 eV wide. Within that stretch it comes nearest at 4.08 eV, where ε is −2.5 + 8.3i at 30° from c and 5.0 + 7.6i at 33° from a."]}, "run_times": {"this_property": ["r²SCAN single point with independent-particle optics (9 atoms, 240 k-points, 144 bands, k·p interpolation between the k-points): 3.1 min on 4 vCPUs (AMD EPYC)."]}}